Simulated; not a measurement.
{"formula": "RhSn2", "space_group": "I4/mcm", "property": "phonon spectrum", "method": {"name": "harmonic phonons by finite displacements in r²SCAN", "program": "The DFT code for the forces and phonopy 4.13 for the interpolation, with our own scripts for the force constants and sums", "known_error": "In our tests on crystals that r²SCAN makes metals without moments, the entropy at 298 K was typically 2% from the measured one and at worst 13% too low (13 crystals), the highest optical frequency at Γ, without any longitudinal shift, typically 4% and at worst 14% (14), and the zone's boundary wasn't tested."}, "notes": ["The force constants are from frozen waves at 4 distinct wavevectors, on a superlattice that is at least 10 Å across.", "The electrons are smeared by 0.15 eV, which weakens any anomaly that comes from the Fermi surface.", "The sums over the modes are given whether or not the crystal survives to each temperature, and leave out anharmonicity, thermal expansion and the electrons' part.", "The k-points can move a metal's low modes far: in our tests a denser mesh raised one by half in one metal, and made a large imaginary one real in another.", "An instability that the Fermi surface causes between the calculated wavevectors could be missed, as could a weak one to a uniform strain.", "The Debye temperature is that of a Debye spectrum with the same mean frequency, and can lie far from the usual one, which rests on the sound waves.", "The dispersion's lines are in the reciprocal axes of the conventional cell, and run from Γ up to the wave that doubles the primitive cell. A point with * is interpolated, which is least sure for the lowest branches, and can make a real mode imaginary.", "Wavevectors q are in the reciprocal axes of the conventional cell.", "The values leave out spin–orbit coupling.", "The remaining notes are on the crystal's structure and ground state.", "A real form can lie above another if it is made at high pressure or temperature. DFT can also misrank two forms, as r²SCAN puts rutile above anatase, and hcp Co above bcc."], "structure": {"cell": {"a": 6.435, "c": 5.71}, "sites": [["Rh", "4a", 0, 0, 0.25], ["Sn", "8h", 0.1623, 0.6623, 0]], "relaxed_in": "r²SCAN", "starting_structure": "a measured one from the Crystallography Open Database"}, "values": {"has_imaginary_modes": false, "highest_frequency_cm-1": 228, "optical_frequencies_at_gamma_cm-1": [88, 88, 94, 105, 105, 113, 116, 127, 137, 137, 150, 169, 169, 170, 228], "frequencies_at_zone_boundary_cm-1": {"q = (1/2, 1/2, 0)": [45, 62, 78, 79, 85, 89, 91, 108, 123, 125, 130, 131, 143, 152, 155, 169, 179, 223], "q = (0, 0, 1)": [50, 50, 83, 83, 83, 83, 83, 108, 110, 113, 113, 125, 144, 155, 155, 166, 179, 221], "q = (1/2, 0, 1/2)": [73, 73, 79, 79, 96, 96, 100, 100, 128, 128, 136, 136, 144, 144, 164, 164, 176, 176]}, "dispersion_cm-1": {"(ζ, 0, 0)": {"ζ = 0": [0, 0, 0, 88, 88, 94, 105, 105, 113, 116, 127, 137, 137, 150, 169, 169, 170, 228], "ζ = 1/4*": [30, 37, 58, 84, 85, 91, 100, 104, 114, 117, 127, 133, 140, 156, 161, 170, 171, 227], "ζ = 1/2*": [54, 67, 73, 73, 87, 93, 101, 103, 107, 123, 124, 127, 143, 148, 164, 165, 174, 224], "ζ = 3/4*": [57, 58, 72, 83, 84, 86, 95, 100, 112, 115, 123, 133, 141, 144, 158, 170, 176, 222], "ζ = 1": [50, 50, 83, 83, 83, 83, 83, 108, 110, 113, 113, 125, 144, 155, 155, 166, 179, 221]}, "(ζ, ζ, 0)": {"ζ = 0": [0, 0, 0, 88, 88, 94, 105, 105, 113, 116, 127, 137, 137, 150, 169, 169, 170, 228], "ζ = 1/8*": [21, 25, 43, 85, 88, 92, 103, 103, 115, 116, 127, 136, 139, 154, 165, 169, 172, 227], "ζ = 1/4*": [41, 48, 73, 81, 86, 89, 99, 100, 113, 121, 128, 133, 141, 156, 162, 168, 173, 226], "ζ = 3/8*": [55, 56, 67, 80, 89, 93, 93, 110, 111, 124, 129, 131, 142, 153, 160, 168, 177, 224], "ζ = 1/2": [45, 62, 78, 79, 85, 89, 91, 108, 123, 125, 130, 131, 143, 152, 155, 169, 179, 223]}, "(0, 0, ζ)": {"ζ = 0": [0, 0, 0, 88, 88, 94, 105, 105, 113, 116, 127, 137, 137, 150, 169, 169, 170, 228], "ζ = 1/4*": [26, 26, 59, 93, 93, 93, 100, 100, 113, 128, 133, 137, 137, 149, 165, 165, 172, 212], "ζ = 1/2*": [44, 44, 90, 90, 95, 99, 99, 106, 112, 129, 129, 137, 138, 158, 158, 168, 173, 178], "ζ = 3/4*": [52, 52, 82, 82, 93, 93, 102, 105, 110, 117, 117, 126, 138, 155, 155, 169, 175, 205], "ζ = 1": [50, 50, 83, 83, 83, 83, 83, 108, 110, 113, 113, 125, 144, 155, 155, 166, 179, 221]}}, "density_of_states": {"bin_width_cm-1": 20, "percent_of_modes": [0, 1, 5, 10, 23, 11, 19, 12, 14, 2, 2, 1]}, "mean_frequency_cm-1": 120, "mean_frequency_by_element_cm-1": {"Rh": 124, "Sn": 118}, "debye_temperature_of_the_mean_frequency_K": 231, "widest_gap_cm-1": 0, "zero_point_energy_meV_per_atom": 22.4, "vibrational_free_energy_meV_per_atom": {"50 K": 22, "100 K": 16, "200 K": -9, "298 K": -46, "600 K": -202, "1000 K": -469}, "vibrational_entropy_J_per_K_mol_atoms": {"50 K": 5.3, "100 K": 15.9, "200 K": 31.0, "298 K": 40.5, "600 K": 57.6, "1000 K": 70.3}, "isochoric_heat_capacity_J_per_K_mol_atoms": {"50 K": 10.8, "100 K": 19.3, "200 K": 23.3, "298 K": 24.2, "600 K": 24.8, "1000 K": 24.9}, "isochoric_specific_heat_at_298_K_J_per_g_K": 0.213, "mean_on_site_force_constant_N_per_m": {"Rh": 108, "Sn": 107}, "rms_displacement_along_one_axis_at_298_K_Å": {"Rh": 0.089, "Sn": 0.081}, "rms_displacement_along_one_axis_at_0_K_Å": {"Rh": 0.04, "Sn": 0.037}, "rms_displacement_by_axis_at_298_K_Å": {"Rh": {"c": 0.071, "perpendicular to c": 0.096}, "Sn": {"c": 0.088, "perpendicular to c": 0.078}}}, "ground_state": {"method": "r²SCAN", "program": "dft", "energy_above_hull_meV_per_atom": 51, "magnetic_order": "none"}, "notes_on_the_results": {"notes": ["The zone's boundary is listed only where a wave doubles the cell. The softest mode there has 100% of its kinetic energy on Rh, and moves the atoms mostly perpendicular to c. Rh moves furthest.", "The spectrum has no gap wider than 6 cm⁻¹.", "The remaining notes are on the crystal's structure and ground state.", "The crystal lies 51 meV per atom above another structure of this formula, one built by analogy with a form of IrSn₂, in space group Fm-3m."]}, "run_times": {"this_property": ["r²SCAN single point (6 atoms, 768 k-points): 17 s on 4 vCPUs (AMD EPYC).", "r²SCAN single point, 14 runs: from 16 s (6 atoms, 768 k-points) to 41 s (12 atoms, 384 k-points) on 16 vCPUs (AMD EPYC), summing to 6.5 min.", "phonopy, phonon spectrum and thermal properties from given force constants (6 atoms): 2 s on 4 vCPUs (AMD EPYC).", "phonopy, phonon density of states from given force constants (6 atoms): 2 s on 4 vCPUs (AMD EPYC).", "phonopy, phonon dispersion from given force constants (6 atoms): 2 s on 4 vCPUs (AMD EPYC).", "Together these used 1.8 vCPU-hours."]}}